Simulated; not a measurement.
{"fragment": "Ir(CH3C(O)CC(CH3)O)(acac)2", "formula": "IrC15H20O6", "abbreviations": {"acac": "acetylacetonate, C5H7O2"}, "face": "Ir(111)", "about": "Part of a network of reactions for the thermal atomic layer deposition of Ir on itself. The slab was cut from the crystal at rev-vdW-DF2's lattice (a = 3.859 Å), and is 11.1 Å thick, with its lowest 67% of atoms held. In rev-vdW-DF2's tests of this slab with Cl, CO and an adatom, a finer k-mesh than the energies' moved an energy of adsorption by up to 0.02 eV (1.0%), a wider cell (where the site was the same) by 0.05 eV (2.3%), and more held layers by 0.06 eV (2.9%), where the percentages are of those energies' mean size.", "method": "Plane-wave PAW DFT. rev-vdW-DF2 made the structures and vibrations, from starts that learned potentials proposed, and r²SCAN+rVV10, optB88-vdW and RPBE are single points on those structures. optB88-vdW is close kin to rev-vdW-DF2, so their agreement shows little, and RPBE has no dispersion, so it binds large fragments too weakly. A star marks what is adsorbed. Each fragment is alone in its cell on a clean face, where a film that grows is crowded and rough. Energies are electronic, with no zero-point energy unless they say so. The slab is Ir150, with its lowest 100 atoms held, in a cell of 1.61 nm² by 32.5 Å, with a dipole correction. Its k-mesh is 2×2 shifted for structures and 3×3 shifted for energies, which are extrapolated from a Gaussian smearing of 0.2 eV. Each energy had a search for lower electronic states. rev-vdW-DF2's also tested for a magnet, and the other methods have spin only where it found one. Free molecules and solids were relaxed in rev-vdW-DF2 too, in cells and meshes of their own, and each method has one cutoff for them and the slab. Atoms count as bonded within 1.22 times the sum of their covalent radii plus 0.1 Å, and hollows of different stacking aren't told apart. Wavenumbers are with the slab held still, so by the reduced mass the stretch of a bond to one of its atoms is too low, by up to about half where that atom is much the lighter.", "search": "The learned potential PET-MAD relaxed 64 starts, which were made by docking it at random sites. It then tried 32 changes to the lowest. Another learned potential relaxed 96 more starts. DFT relaxed 5 of the proposed structures. Its state came from none of those searches' starts, but from a second search or a saddle's descent.", "known_errors": ["Against 9 binding energies of H, O and small molecules on Ru, Rh and Ir, derived from measurements, the mean absolute error was 0.33 eV (29% of the mean size) in rev-vdW-DF2, 0.49 (43%) in r²SCAN+rVV10, 0.33 (29%) in optB88-vdW and 0.29 (25%) in RPBE. In rev-vdW-DF2, all of them were too strong. RPBE's error is mostly that of NH₃ and two alkanes, which it binds too weakly or not at all. In rev-vdW-DF2, 7 differences between them of over 0.2 eV (0.61 on average) were 25% off, and 100% had the right sign. So rev-vdW-DF2 missed our pass mark (0.2 eV and 25%, with differences under 50% off and 85% right in sign). Trends between faces are barely tested. No measured case had a halogen, a precursor or a large ligand, or was on Mo or a compound.", "In all 26 whole reactions that were checked against tabulated enthalpies (of metal halides, carbonyls and RuO₄), all four methods put the way from the gaseous precursor to the film too far uphill, by a mean 1.6 to 1.9 eV a molecule (47% to 57% of the mean size). Their spread doesn't show this error, and how it's shared among the steps is unknown.", "A random 75 early fragments were searched again, about three times as hard and from another seed. In rev-vdW-DF2 that found a state over 0.1 eV lower (3% of a mean formation energy) in 6 of them, by at most 0.8 eV. The larger ones among them had had about 50 to 65 starts on PET-MAD, where later ones have 112."], "first_starts_that_became_something_else_on_PET-MAD": {"Ir(acac)2* + CH3C(O)CC(CH3)O*": 4, "Ir(CH3C(O)CC(CH3)O)(acac)* + acac*": 3, "Ir(CH3C(O)CHC(CH3)OC(C(CH3)(O))C(CH3)O)(acac)*": 1, "Ir(CH3C(O)CH(C(CH3)(O))C(CH3)OCC(CH3)O)(acac)*": 1, "others": 2}, "formation_energy_eV": {"reaction": "Ir(solid) + 15 CH4(g) + 6 H2O(g) → Ir(CH3C(O)CC(CH3)O)(acac)2* + 26 H2(g)", "rev-vdW-DF2": 14.65, "r²SCAN+rVV10": 15.75, "optB88-vdW": 14.03, "RPBE": 22.19, "range": "8.16 eV, 49% of their mean size (1.72 eV without RPBE)", "signs": "agree"}, "in_rev-vdW-DF2": {"bonded": "Ir to 1 Ir; O to 1 Ir (×4); C to 1 Ir (×4)", "bonds_to_the_slab_Å": {"Ir1–Ir(s)": [2.58], "O7–Ir(s)": [2.14], "C8–Ir(s)": [2.08], "C10–Ir(s)": [2.16], "O15–Ir(s)": [2.33], "C22–Ir(s)": [2.23], "O35–Ir(s)": [2.17], "C36–Ir(s)": [2.05], "O42–Ir(s)": [2.1]}, "own_bonds_Å": {"C2–C6": 1.5, "C6–O7": 1.25, "C6–C8": 1.49, "C8–C10": 1.55, "C10–C11": 1.52, "Ir1–O15": 2.03, "C10–O15": 1.43, "C16–C20": 1.5, "Ir1–O21": 2.02, "C20–O21": 1.27, "C20–C22": 1.46, "C22–C24": 1.45, "C24–C25": 1.5, "Ir1–O29": 2.0, "C24–O29": 1.28, "C30–C34": 1.51, "Ir1–O35": 2.08, "C34–O35": 1.35, "C34–C36": 1.39, "C36–C37": 1.44, "C37–C38": 1.51, "C37–O42": 1.28}, "bader_charge_e": -0.84, "bader_charges_e": {"Ir1": 0.97, "C2": 0.01, "C6": 0.86, "O7": -1.06, "C8": -0.11, "C10": 0.38, "C11": 0.02, "O15": -0.96, "C16": 0.01, "C20": 0.77, "O21": -1.07, "C22": -0.1, "C24": 0.76, "C25": 0.01, "O29": -1.07, "C30": 0.03, "C34": 0.57, "O35": -1.03, "C36": -0.13, "C37": 0.76, "C38": 0.02, "O42": -1.05}, "work_function_eV": {"clean": 5.75, "with_it": 3.73}, "d_band_centre_of_the_bonded_atoms_when_clean_eV": -2.13, "largest_move_of_a_slab_atom_Å": 0.16, "wavenumbers_cm-1": "43 58 62 74 81 91 111 113 124 127 131 143 156 163 168 169 175 195 208 213 217 221 232 238 249 256 267 276 282 291 298 306 318 323 336 355 383 397 425 474 475 511 514 529 556 575 591 595 619 637 637 662 685 687 785 838 842 850 893 900 922 941 942 977 978 981 984 989 994 995 999 1002 1004 1014 1083 1098 1160 1166 1172 1222 1255 1266 1327 1330 1333 1340 1341 1343 1365 1371 1388 1392 1397 1401 1406 1410 1410 1413 1416 1427 1435 1439 1446 1458 1484 1533 2886 2905 2910 2911 2938 2944 2949 2963 2967 2978 2998 3000 3013 3015 3036 3042 3044 3056 3060 3094", "poses_and_their_eV_above_it_on_the_structures_mesh": [["Ir to 1 Ir; O to 1 Ir (×4); C to 1 Ir (×4)", 0.0], ["Ir to 2 Ir; C to 1 Ir (×3); O to 1 Ir (×3); C to 2 Ir", 0.06], ["Ir to 3 Ir; C to 1 Ir (×3); O to 1 Ir (×2); C to 2 Ir", 0.2], ["Ir to 1 Ir; O to 1 Ir (×3); C to 1 Ir (×3); C to 2 Ir", 0.5]], "structure_Å": "Ir1 0.00 0.00 2.53; C2 -0.59 4.68 4.23; H3 -1.61 4.82 4.62; H4 0.03 5.55 4.47; H5 -0.12 3.81 4.70; C6 -0.61 4.50 2.74; O7 -1.73 4.60 2.17; C8 0.69 4.26 2.04; H9 1.45 4.90 2.52; C10 1.18 2.80 2.10; C11 2.21 2.59 3.19; H12 2.74 1.63 3.11; H13 1.72 2.62 4.19; H14 2.96 3.39 3.13; O15 0.00 2.00 2.21; C16 0.19 -4.23 3.29; H17 0.73 -5.02 2.74; H18 -0.89 -4.39 3.19; H19 0.46 -4.31 4.35; C20 0.57 -2.87 2.81; O21 -0.30 -1.95 2.96; C22 1.94 -2.62 2.38; H23 2.59 -3.49 2.55; C24 2.55 -1.39 2.84; C25 3.97 -1.41 3.34; H26 4.44 -0.43 3.24; H27 4.57 -2.16 2.79; H28 3.95 -1.69 4.41; O29 1.91 -0.30 3.03; C30 -2.42 1.26 4.27; H31 -2.42 2.26 4.72; H32 -1.44 0.80 4.45; H33 -3.17 0.64 4.79; C34 -2.70 1.29 2.79; O35 -2.03 0.31 2.15; C36 -3.51 2.18 2.10; C37 -4.31 3.18 2.75; C38 -4.76 3.13 4.19; H39 -4.05 3.67 4.84; H40 -4.87 2.11 4.56; H41 -5.73 3.65 4.26; O42 -4.78 4.21 2.14; Ir(s) 0.61 -0.14 0.03; Ir(s) -2.07 4.64 0.06; Ir(s) 0.64 4.65 0.00; Ir(s) 1.99 2.30 0.15; Ir(s) -0.72 2.23 0.00; Ir(s) 1.98 -2.50 0.15; Ir(s) -2.16 -0.13 0.03; Ir(s) -3.49 2.22 0.05; Ir(s) -4.85 4.58 0.08"}, "run_times": ["a search for a fragment's poses with the learned potential PET-MAD (192 atoms): 1,081 s on 16 vCPUs (AMD EPYC).", "relaxations with a learned potential, and not DFT (192 atoms): 39 s on one shared H100.", "rev-vdW-DF2 relaxation of a slab, 6 runs (150 to 192 atoms): 177 to 1,179 s each on 16 vCPUs (AMD EPYC).", "a run of the DFT code that needed more memory, 3 runs (150 to 192 atoms): 232 to 484 s each on 16 vCPUs (AMD EPYC).", "rev-vdW-DF2 single point on a slab, with a search for lower electronic states, 3 runs (150 to 192 atoms): 740 to 1,126 s each on 32 vCPUs (AMD EPYC).", "r²SCAN+rVV10 single point on a slab, with a search for lower electronic states, 2 runs (150 to 192 atoms): 796 to 1,209 s each on 16 vCPUs (AMD EPYC).", "optB88-vdW single point on a slab, with a search for lower electronic states, 2 runs (150 to 192 atoms): 234 to 384 s each on 16 vCPUs (AMD EPYC).", "RPBE single point on a slab, with a search for lower electronic states, 2 runs (150 to 192 atoms): 158 to 293 s each on 16 vCPUs (AMD EPYC).", "rev-vdW-DF2 single point on a slab, with a search for lower electronic states (150 atoms): 92 s on 16 vCPUs (AMD EPYC).", "rev-vdW-DF2 force constants of an adsorbate by finite differences in the DFT code, 7 runs (192 atoms): 2,903 to 3,429 s each on 16 vCPUs (AMD EPYC)."]}